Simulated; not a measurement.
{"material": "amorphous SiO₂/largely crystalline HfO₂ with an oxide layer of 75% Mo and 25% Ta", "family": "dipole layers between amorphous silica and largely crystalline hafnia", "design": {"dopant": "Ta", "codopant": "Mo", "share": 75}, "added_cations_1e14_per_cm2": {"Mo": 5.44, "Ta": 1.81}, "method": "Learned potentials made this structure. NEP89 quenched the two films, and PET-MAD relaxed them, and then, with every mass set to 25 u, melted the middle of the stack at 5000 K, held it at 3200 K for 4.5 ps, cooled it to 1400 K in 9 ps and then to 100 K, and relaxed it. r²SCAN at 500 eV (PAW, Γ point, dipole correction) then relaxed it for up to 12 steps, towards 0.12 eV/Å. Atoms tagged 0 stayed where the potentials put them, and those tagged 2 moved as one body. The undoped stacks' and crystalline oxides' values were calculated beforehand in the DFT code, with the same PAW files. A threshold shift is the vacuum step of a blank, which is the same stack with a layer of HfO₂, less this stack's.", "check_against_measurements": "This method missed its check: for six elements, differences between mean shifts were 0.32 V off, where 0.25 was allowed and predicting no change gives 0.44. That supports a large change's direction, and not its size. The other quantities are unchecked. No measured shift was compared for Mo.", "limits": "There is no silicon channel, gate metal or fixed charge, and the layer was put at the interface by hand. The potentials have no explicit long-range electrostatics. PET-MAD's energies favour large dipoles more than r²SCAN's do, so it probably exaggerates differences between layers. The slab's free faces can set its gap. The melt's height is fixed by an assumed volume for each oxide, which the added thickness mostly repeats.", "note": "This is one small glass. Its step scatters from glass to glass by 0.6 to 1.2 V, depending on the layer, so only the mean of many is a prediction. A state's shares are as the DFT code divides it among the atoms, and another division would give other shares.", "zero_of_the_shifts": "The blank only adds HfO₂ to HfO₂, which should shift nothing, yet its vacuum step lies 0.26 ± 0.05 V from that of the stack with no layer, for an unknown cause. So the zero of these shifts is unsure by about that much, and those from the blank were mostly more negative than the measured ones.", "threshold_shift_of_all_cells_V": {"mean": -0.42, "standard_error": 0.08, "cells": 127, "mean_from_the_stack_with_no_layer": -0.156}, "r2SCAN": {"vacuum_step_hafnia_less_silica_eV": -2.026, "slab_gap_eV": 2.587, "highest_filled_state_shares": {"O": 0.97, "Si": 0.0, "Hf": 0.0, "Mo": 0.02, "Ta": 0.0}, "lowest_empty_state_shares": {"O": 0.38, "Si": 0.02, "Hf": 0.01, "Mo": 0.57, "Ta": 0.02}, "threshold_shift_V": 0.936, "largest_force_left_eV_per_angstrom": 0.628, "dopants": {"Mo": {"effective_coordination_number": 4.02, "oxygen_bond_angstrom": 1.794, "share_of_its_oxygens_on_Si": 0.08, "share_of_its_oxygens_on_Hf": 0.4}, "Ta": {"effective_coordination_number": 4.79, "oxygen_bond_angstrom": 1.935, "share_of_its_oxygens_on_Si": 0.0, "share_of_its_oxygens_on_Hf": 0.6}}, "Si_O_Si_bridges": 47, "oxygens_on_one_Si": 2, "O_O_bonds": 0}, "structure_from_the_learned_potentials": {"cell_angstrom": [10.5, 10.5, 31.0], "elements": "O O O Si O O Si Si O O O O O O Si O O Si Si O O O Si O O Si Si Si Si O O O Si Si O O O O O O O O O Si O Si O O O O O O Si Si Si O Si O Si O Si O O Si O Si Si O O O O O O O Hf Hf O O O Hf O O O Hf O Hf Hf O O O O Hf O Hf O O Hf O Hf O Hf O O Hf O Hf O O O O O O Hf O O O O Hf Hf Hf O O O O O Hf O Hf O O O Hf Hf Hf O O Hf O Hf O O O O O O O O O O Mo Mo O O O O O O O O O O Mo Ta Mo Ta O O Mo Mo O O O O O O", "tags": "0101010001001100011110011111000000101000011100110011001110000000111100112121111221111222211111112111122221221222211122112221111212112112212211211111111111111111111111111111111", "positions_angstrom": [[1.491, 1.993, 8.969], [2.242, 4.212, 10.494], [9.067, 2.102, 5.464], [4.862, 9.039, 11.673], [9.126, 8.83, 7.621], [2.568, 6.111, 12.309], [10.117, 4.784, 8.345], [3.852, 3.66, 6.632], [1.049, 8.034, 7.688], [5.123, 8.082, 10.409], [8.272, 7.332, 5.621], [5.706, 0.946, 8.19], [7.435, 2.17, 9.859], [0.323, 10.13, 9.191], [5.2, 6.271, 7.247], [8.322, 10.027, 5.426], [3.523, 3.583, 8.193], [0.719, 0.966, 9.978], [2.022, 4.63, 12.051], [0.459, 4.443, 12.351], [8.831, 8.961, 11.887], [2.605, 4.09, 5.72], [10.39, 8.672, 8.624], [1.798, 0.641, 11.165], [9.207, 6.319, 11.868], [8.46, 2.148, 11.126], [7.596, 9.96, 11.595], [9.636, 4.8, 11.498], [1.323, 4.971, 6.095], [8.034, 4.657, 5.817], [4.728, 7.453, 6.241], [4.507, 6.543, 8.694], [7.152, 0.854, 8.942], [3.943, 8.838, 6.537], [2.551, 7.748, 10.228], [4.949, 4.838, 6.543], [10.03, 4.744, 9.924], [9.481, 3.463, 7.641], [6.614, 1.457, 5.745], [8.233, 0.871, 7.723], [0.058, 4.29, 5.355], [7.331, 10.092, 9.967], [3.775, 1.261, 12.935], [3.907, 7.869, 9.346], [1.112, 4.947, 7.723], [1.286, 8.006, 6.075], [9.94, 1.697, 10.619], [3.742, 2.247, 10.417], [4.82, 10.1, 6.11], [6.773, 6.34, 7.508], [8.535, 3.64, 11.758], [10.03, 7.74, 9.874], [9.26, 3.594, 6.024], [5.319, 1.043, 6.6], [2.701, 3.042, 9.453], [3.579, 8.493, 12.541], [3.36, 1.004, 11.351], [9.29, 6.03, 7.706], [9.034, 8.709, 5.997], [0.013, 8.662, 5.347], [8.076, 6.075, 6.624], [2.578, 8.879, 5.687], [1.52, 6.485, 5.598], [8.101, 0.973, 6.1], [6.277, 9.38, 12.369], [2.355, 7.639, 11.849], [9.842, 7.772, 11.482], [0.809, 8.031, 12.156], [3.565, 8.89, 8.116], [4.25, 2.17, 6.204], [4.345, 10.355, 10.895], [7.934, 0.967, 12.123], [6.854, 5.347, 24.946], [5.688, 3.69, 21.486], [4.142, 5.584, 25.046], [4.518, 9.037, 21.34], [1.999, 5.307, 16.849], [0.07, 7.44, 17.222], [8.13, 7.339, 20.655], [4.258, 1.681, 25.086], [8.166, 0.232, 25.088], [0.258, 10.278, 21.749], [2.479, 2.642, 17.771], [9.36, 8.827, 21.334], [7.384, 2.095, 19.822], [6.923, 7.274, 24.26], [1.36, 3.54, 23.477], [5.22, 7.297, 25.479], [10.44, 3.464, 25.066], [5.928, 9.124, 19.748], [0.13, 8.693, 19.645], [0.073, 1.87, 17.75], [3.026, 10.47, 16.394], [1.511, 10.396, 20.079], [8.177, 1.295, 22.789], [0.094, 5.611, 19.874], [9.516, 9.054, 24.881], [2.521, 6.392, 21.992], [4.09, 5.23, 21.226], [8.798, 3.638, 21.553], [9.255, 1.767, 21.132], [7.982, 8.032, 25.653], [8.269, 6.157, 23.115], [9.132, 5.084, 24.64], [5.649, 1.93, 23.653], [4.089, 1.939, 21.041], [2.672, 2.09, 24.004], [4.852, 5.371, 23.232], [0.307, 1.753, 19.791], [2.288, 4.996, 24.483], [2.937, 10.473, 25.245], [8.441, 8.987, 23.171], [6.344, 3.852, 23.498], [10.03, 5.368, 15.067], [3.271, 9.332, 22.991], [5.308, 0.42, 21.67], [10.215, 6.744, 25.126], [4.131, 8.91, 24.716], [3.449, 4.398, 18.04], [6.477, 7.162, 19.473], [4.589, 3.631, 25.561], [5.45, 10.491, 25.206], [7.977, 3.271, 24.544], [8.93, 0.685, 17.851], [0.099, 7.268, 21.86], [9.222, 5.571, 21.226], [3.388, 0.649, 19.347], [9.343, 1.776, 24.423], [7.646, 5.102, 19.679], [0.164, 0.326, 25.033], [4.634, 2.88, 19.192], [7.217, 0.056, 18.824], [6.786, 0.091, 23.58], [1.505, 6.944, 20.244], [1.37, 10.478, 13.774], [2.835, 7.324, 24.942], [1.645, 0.194, 23.512], [8.381, 10.416, 20.519], [1.252, 6.801, 23.734], [5.756, 8.745, 23.313], [0.175, 1.981, 22.86], [0.031, 5.051, 23.032], [0.794, 8.77, 23.849], [2.493, 0.906, 21.652], [5.826, 6.867, 14.531], [2.384, 7.631, 18.351], [3.002, 3.551, 21.829], [2.701, 8.794, 20.523], [1.688, 8.356, 15.406], [8.882, 4.456, 15.913], [5.7, 6.299, 16.113], [5.921, 7.416, 17.519], [7.442, 5.62, 16.324], [0.932, 10.373, 18.026], [5.6, 3.366, 13.588], [4.155, 2.254, 15.674], [2.755, 5.36, 19.644], [5.149, 7.09, 21.056], [8.334, 3.258, 14.858], [8.083, 8.75, 18.239], [4.712, 4.781, 16.446], [6.565, 3.686, 19.292], [9.892, 9.053, 17.732], [1.24, 10.277, 15.425], [3.827, 1.164, 17.538], [5.228, 5.28, 19.249], [5.637, 0.707, 17.698], [2.098, 7.113, 16.701], [4.109, 2.729, 13.982], [3.786, 7.107, 16.159], [2.782, 3.77, 13.235], [6.771, 3.466, 17.642], [9.71, 3.615, 17.356], [10.038, 9.672, 15.867], [0.829, 1.504, 15.899]]}, "structure_after_r2SCAN": {"cell_angstrom": [10.5, 10.5, 31.0], "elements": "O O O Si O O Si Si O O O O O O Si O O Si Si O O O Si O O Si Si Si Si O O O Si Si O O O O O O O O O Si O Si O O O O O O Si Si Si O Si O Si O Si O O Si O Si Si O O O O O O O Hf Hf O O O Hf O O O Hf O Hf Hf O O O O Hf O Hf O O Hf O Hf O Hf O O Hf O Hf O O O O O O Hf O O O O Hf Hf Hf O O O O O Hf O Hf O O O Hf Hf Hf O O Hf O Hf O O O O O O O O O O Mo Mo O O O O O O O O O O Mo Ta Mo Ta O O Mo Mo O O O O O O", "tags": "0101010001001100011110011111000000101000011100110011001110000000111100112121111221111222211111112111122221221222211122112221111212112112212211211111111111111111111111111111111", "positions_angstrom": [[1.491, 1.993, 8.969], [2.207, 4.234, 10.463], [9.067, 2.102, 5.464], [4.842, 9.079, 11.704], [9.126, 8.83, 7.621], [2.643, 6.119, 12.254], [10.117, 4.784, 8.345], [3.852, 3.66, 6.632], [1.049, 8.034, 7.688], [5.062, 8.17, 10.402], [8.272, 7.332, 5.621], [5.706, 0.946, 8.19], [7.449, 2.164, 9.864], [0.316, 10.124, 9.192], [5.2, 6.271, 7.247], [8.322, 10.027, 5.426], [3.523, 3.583, 8.193], [0.725, 0.957, 9.973], [2.02, 4.664, 12.016], [0.457, 4.546, 12.336], [8.831, 8.947, 11.864], [2.605, 4.09, 5.72], [10.39, 8.672, 8.624], [1.808, 0.601, 11.141], [9.114, 6.307, 11.831], [8.468, 2.12, 11.134], [7.585, 9.934, 11.589], [9.607, 4.799, 11.494], [1.323, 4.971, 6.095], [8.034, 4.657, 5.817], [4.728, 7.453, 6.241], [4.507, 6.543, 8.694], [7.152, 0.854, 8.942], [3.943, 8.838, 6.537], [2.521, 7.738, 10.187], [4.949, 4.838, 6.543], [10.002, 4.722, 9.921], [9.481, 3.463, 7.641], [6.614, 1.457, 5.745], [8.233, 0.871, 7.723], [0.058, 4.29, 5.355], [7.313, 10.085, 9.964], [3.494, 1.365, 13.038], [3.889, 7.867, 9.332], [1.112, 4.947, 7.723], [1.286, 8.006, 6.075], [9.952, 1.681, 10.632], [3.707, 2.281, 10.458], [4.82, 10.1, 6.11], [6.773, 6.34, 7.508], [8.553, 3.603, 11.787], [10.014, 7.719, 9.849], [9.26, 3.594, 6.024], [5.319, 1.043, 6.6], [2.691, 3.049, 9.451], [3.507, 8.549, 12.508], [3.326, 1.066, 11.432], [9.29, 6.03, 7.706], [9.034, 8.709, 5.997], [0.013, 8.662, 5.347], [8.076, 6.075, 6.624], [2.578, 8.879, 5.687], [1.52, 6.485, 5.598], [8.101, 0.973, 6.1], [6.293, 9.308, 12.378], [2.336, 7.632, 11.804], [9.802, 7.735, 11.448], [0.776, 7.924, 12.118], [3.565, 8.89, 8.116], [4.25, 2.17, 6.204], [4.436, 10.498, 11.076], [7.931, 0.936, 12.118], [5.991, 4.835, 24.618], [4.806, 3.167, 21.157], [3.279, 5.072, 24.718], [3.693, 8.498, 21.018], [1.263, 4.912, 16.442], [-0.678, 6.969, 16.833], [7.301, 6.843, 20.317], [3.395, 1.169, 24.758], [7.303, -0.28, 24.76], [-0.59, 9.779, 21.42], [1.719, 2.235, 17.445], [8.533, 8.312, 21.015], [6.582, 1.611, 19.506], [6.06, 6.762, 23.932], [0.497, 3.028, 23.149], [4.357, 6.785, 25.151], [9.576, 2.952, 24.738], [5.123, 8.542, 19.423], [-0.681, 8.2, 19.309], [-0.76, 1.424, 17.484], [2.257, 10.118, 16.055], [0.697, 9.902, 19.768], [7.321, 0.787, 22.464], [-0.773, 5.13, 19.539], [8.653, 8.542, 24.553], [1.659, 5.865, 21.64], [3.207, 4.704, 20.885], [7.989, 3.117, 21.239], [8.432, 1.245, 20.828], [7.119, 7.52, 25.325], [7.406, 5.645, 22.787], [8.269, 4.572, 24.312], [4.786, 1.419, 23.325], [3.244, 1.418, 20.728], [1.809, 1.578, 23.676], [3.989, 4.859, 22.903], [-0.501, 1.26, 19.505], [1.425, 4.484, 24.155], [2.074, 9.961, 24.917], [7.578, 8.476, 22.843], [5.481, 3.34, 23.17], [9.331, 4.677, 14.704], [2.42, 8.814, 22.663], [4.476, -0.106, 21.328], [9.352, 6.232, 24.798], [3.268, 8.399, 24.388], [2.65, 3.974, 17.626], [5.639, 6.585, 19.184], [3.726, 3.119, 25.232], [4.587, 9.98, 24.878], [7.114, 2.759, 24.216], [8.131, 0.26, 17.558], [-0.741, 6.758, 21.531], [8.373, 5.06, 20.909], [2.534, 0.229, 19.074], [8.48, 1.264, 24.095], [6.732, 4.594, 19.452], [-0.699, -0.186, 24.705], [3.857, 2.377, 18.845], [6.447, -0.507, 18.508], [5.923, -0.421, 23.252], [0.658, 6.436, 19.891], [0.681, 10.21, 13.496], [1.972, 6.812, 24.614], [0.782, -0.318, 23.184], [7.538, 9.9, 20.222], [0.388, 6.29, 23.406], [4.893, 8.233, 22.985], [-0.675, 1.462, 22.545], [-0.826, 4.544, 22.701], [-0.07, 8.258, 23.521], [1.656, 0.396, 21.363], [5.137, 6.661, 14.22], [1.582, 7.202, 18.039], [2.127, 3.041, 21.488], [1.874, 8.296, 20.216], [1.014, 7.986, 15.113], [8.181, 3.819, 15.592], [5.009, 5.847, 15.672], [5.378, 6.774, 17.162], [6.631, 4.941, 15.647], [0.153, 9.924, 17.71], [5.47, 3.131, 13.734], [3.815, 1.849, 15.734], [1.908, 4.852, 19.258], [4.293, 6.533, 20.741], [7.914, 2.376, 14.74], [7.352, 8.286, 17.845], [3.88, 4.315, 15.777], [5.717, 3.14, 18.962], [9.159, 8.572, 17.363], [0.507, 9.954, 15.128], [3.092, 0.732, 17.268], [4.365, 4.767, 18.83], [4.836, 0.114, 17.511], [1.407, 6.727, 16.366], [3.898, 2.765, 14.188], [3.135, 6.684, 15.953], [2.739, 3.828, 13.222], [6.008, 3.017, 17.309], [8.948, 3.234, 17.176], [9.328, 9.258, 15.522], [0.035, 1.138, 15.638]]}, "run_times": ["melt and quench of 2 cells with the learned potential PET-MAD, 64 runs (175 atoms): 2,414 to 6,155 s each on 4 vCPUs (AMD EPYC, Intel Xeon).", "r²SCAN relaxation, 128 runs (175 atoms): 132 to 1,248 s each on 16 vCPUs (AMD EPYC, Intel Xeon).", "HSE06 single point, 4 runs (175 atoms): 655 to 1,782 s each on 16 vCPUs (AMD EPYC, Intel Xeon)."]}